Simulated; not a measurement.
{"film": "Ir", "face": "Ir(111)", "precursor": "Ir(C2H4)2Cp", "co_reactants": ["CH3OH"], "abbreviations": {"CpH": "cyclopentadiene, C5H6", "Cp": "cyclopentadienyl, C5H5"}, "about": "A calculated cycle of thermal atomic layer deposition (ALD), in growth on one face of the film itself, so it says nothing of nucleation on another material. Its values are calculated, and use a measurement only where they say so. The precursor and the process may never have been tried, and volatility wasn't calculated. * marks an adsorbed species, (g) a gas and (s) a solid. Formulas show which atoms are joined, and no multiple bonds.", "caveat": "In rev-vdW-DF2's tests of this slab with Cl, CO and an adatom, a finer k-mesh than the energies' moved an energy of adsorption by up to 0.02 eV (1.0%), a wider cell (where the site was the same) by 0.05 eV (2.3%), and more held layers by 0.06 eV (2.9%), where the percentages are of those energies' mean size.", "series": ["Thermal ALD on Ir(111) with CH3OH, in which the metal's precursor changes", "Thermal ALD on Ir(111) from Ir(C2H4)2Cp, in which the co-reactant changes", "Thermal ALD from Ir(C2H4)2Cp and CH3OH, in which the film or its face changes"], "conditions": "Ir(C2H4)2Cp at 10 Pa for 2 s, then CH3OH at 100 Pa for 10 s, each followed by 5 s in vacuum.", "method": {"slab": "The slab was cut from the crystal at rev-vdW-DF2's lattice (a = 3.859 Å), and is 11.1 Å thick, with its lowest 67% of atoms held.", "dft": "Plane-wave PAW DFT in our DFT code. Each adsorbed fragment and each step was calculated alone on a slab about 11 to 14 Å wide. Learned potentials proposed poses and paths, and rev-vdW-DF2 gave the structures and the adsorbates' harmonic vibrations. r²SCAN+rVV10, optB88-vdW and RPBE are single points on those. optB88-vdW is close kin to rev-vdW-DF2, so their agreement shows little. RPBE has no dispersion, and can leave a molecule unbound on those structures, which acts as a false barrier to its landing, so its kinetics means little for bulky precursors.", "network": "The steps were listed by rule: the loss of each ligand, the scissions of small fragments, chosen transfers of H and of ligands, and the ways to volatile products. A step outside that list may be faster. A metal complex or silane that any of our cycles doses is taken only in the pose in which it lands, even where a step makes it on the face. Some have a form that is lower by 0.2 to about 2 eV, so such a step can be far too slow. A larger ligand breaks down only by the one or two routes that a rough search with the learned potential PET-MAD found easiest, and takes H in one order. That choice matters: for one Ru precursor, adding other cycles' carbon fragments cut the growth 7 to 600 times, and the precursor's own deposition thousands of times.", "rates": "Harmonic transition-state theory, on the adsorbates' own modes less a saddle's lowest, with those under 50 cm⁻¹ raised to that, and ideal gases with their full entropy. There's no tunnelling, and equivalent paths count once. Diffusion and a molecule's landing in its adsorbed state are assumed to have no barrier. An atom joins or leaves a solid, with no barrier, as a bare adatom. On a flat face a lone one usually lies well above the solid, so the last ligand may leave more easily at a real step or island. A metal atom can also do so with one of the face's O, as at a kink, and in a further run with one halogen. Either can give etching, which may or may not be real. Where DFT's layers of a compound film's own elements, or of Al or Zn, gather into islands, atoms also pass straight between those and the solids, which can speed etching as well as growth, though a step's values are a lone adatom's. Other atoms first have to leave theirs.", "simulation": "Our own mean-field rate equations, with 15 sites a nm² and nothing fitted to measurements, ran from the clean face for up to 100 cycles. Residues can go on building up for thousands, so even a growth that isn't marked as still changing may later fall, or stop. By-products never return, one with a metal, Si or B but no C or H leaves no faster than its vapour pressure in that functional allows (where it isn't also a reactant, and the calculated solids and 100 Pa of O2 can make it up; RPBE's is often many powers of ten above the others', and can give false etching), and the face keeps its structure. In a cycle, residues stay on top and block the face, and a solid that their chemical potentials favour is only noted. The precursor was also run by itself, on the steps that all its cycles on this face share, and once more with its metal's carbides, nitrides, oxides and phosphides free to grow and one atomic layer of the film within reach. Any carbon of its own can also become graphite, with no barrier, in a third such run, and in no other. In those three its own O, and its N except on a nitride, are crowded as its other fragments are. No other solid has a surface of its own, so the model can miss the growth of an oxide that ends a real window. The cycles ended sooner only where they repeated exactly, or were very slow to integrate. Any others are marked as still changing if their deposit varied by over 5% plus 0.005 atoms a nm² in the last 30, unless they swing. A swing's mean can depend on the time steps. Bare foreign adatoms that are under 1e-20 a site name no solid, unless the face also holds islands of them, or bare carbon chains.", "crowding": "A fragment's binding weakens as in DFT's layers of it, or of one with the same two or more atoms other than H, and steeply beyond the densest, which a small cell can make too sharp for a large ligand. Any other, and NH3, is raised by the layer's spreading pressure times its van der Waals footprint, and if it's volatile by at most its binding. Any attraction in DFT's layers is left out, unless single atoms gather into islands. A gas with a calculated vapour pressure counts as volatile above 1e-4 Pa, a sharp switch that can itself start or stop the growth. Only this cycle's own layers lend their curves, so another cycle on this face may crowd the same fragment differently. A molecule that may lie on top of the layer takes almost no room, so one that evaporates slowly can pile up past a layer. A metal complex's saddle is raised as its reactants are, and any other by the mean of its two sides. There are no hydrogen bonds between unlike species, so NH3 and H2O are hindered too much. In 5678 of our rev-vdW-DF2 calculations of a fragment or a saddle in a layer of another, made after this rule was chosen, the mean rise was 0.52 eV, and 0.80 eV by this rule, whose mean error was 0.50 eV (77% of the rises' mean size). 40% of those layers were of O, CO, Cl or F, and 75% on pure metals. A full layer can jam, since a step's products need their whole size in it, which can give a false lack of growth. Growth can be very sensitive to those sizes: making one residue 7% smaller cut one cycle's a hundredfold, and giving fragments that differ only in H their own sizes, in place of one, moved some onsets by over 200 K, in several functionals alike. The model also assumes that H crowds only H, that bare metal atoms crowd only each other, that a co-reactant's own O, N, halogen, Si, B, Al or Zn species crowd only each other (but for O beside a halide or oxide precursor), and that all the rest crowd each other. In DFT's layers those groups do crowd each other. The assumption stands in for a real layer's defects and for reactions on top of it, so the groups' amounts can add up to more than a real face holds. One further run has a single group. Where a layer was calculated in two cells, and its lone fragment binds more strongly in the wider one than in the narrower, that gain is left out, as is any smaller repulsion."}, "checks_against_measurements": ["This model missed our pass mark against published processes (70% of each outcome right, and temperatures within 50 K, better than guessing their median and 75% in order). So did an earlier version, whose cases guided its changes. It ran at its own doses, on flat faces, and is fitted to no case, but wasn't built blind to any. Growth counted, self-limited or not, at any temperature that the paper tried, unless one foreign solid stayed favoured. The figures are rev-vdW-DF2's. Its new cases are too few for a pass. Of 6 processes that grew the metal, it grew it in 3, but all of those are just old cases with one more dose. In 6 that grew an oxide or a nitride, it grew no metal, but nothing else either. For 7 precursors, its temperatures of decomposition were a mean 219 K from the published ones (42% of the absolute temperature; +162 K with its sign), or 120 K (23%; +40 K) if their carbon can become graphite, against 85 K for guessing their median. Many of the published ones are only upper bounds, and one is disputed. On the old cases, which are no test of the changes, it grew the metal in 19 of the 24 that did (RPBE in 4, and rev-vdW-DF2 in 2 if every adsorbate crowds every other), and wrongly in 3 of the 11 that didn't. It was off by 78 K (16%; +58 K) in 18 lowest reported temperatures of growth, against 47 K for guessing, and by 267 K (50%; +255 K) in 8 of decomposition, or 126 K (24%; +37 K) with graphite, against 86 K. Temperatures outside 50 to 650 °C count as those ends, and without graphite 9 of the 15 precursors didn't decompose below 650 °C. Most of the processes that grew the metal burn the ligands of Ru, Rh or Ir, and none confirms the model's growth from a chloride, or of a silicide or an aluminide.", "Against the tabulated enthalpies of 26 whole reactions of 12 precursors (halides, carbonyls and RuO₄), for each molecule of precursor, the mean absolute error was 1.57 eV (47% of the mean size) in rev-vdW-DF2, 1.59 (47%) in r²SCAN+rVV10, 1.94 (57%) in optB88-vdW and 1.76 (52%) in RPBE. Every one was too far uphill in every method, so the methods' spread doesn't show this error. VASP repeated three of them in all but RPBE, and was a further 0.05 to 0.36 eV uphill (2% to 13% of the error). In rev-vdW-DF2, 93 differences between them of over 0.3 eV (5.1 on average) were 15% off, and 95% had the right sign. So rev-vdW-DF2 missed our pass mark (0.5 eV and 15%). For 3 that burn two precursors' ligands, the mean absolute error was 5.53 eV (8.9% of the mean size) in rev-vdW-DF2, 4.46 (7.1%) in r²SCAN+rVV10, 5.67 (9.1%) in optB88-vdW and 4.88 (7.8%) in RPBE. So rev-vdW-DF2 missed our pass mark (the same).", "Against 15 barriers of small molecules on Ru, Rh, Ir and NiAl, derived from measurements (three are those of functionals that match molecular beams, one of them RPBE), the mean absolute error was 0.41 eV (46% of the mean size) in rev-vdW-DF2, 0.50 (55%) in r²SCAN+rVV10, 0.35 (39%) in optB88-vdW and 0.16 (18%) in RPBE. On average rev-vdW-DF2 put the 7 from the gas 0.56 eV (77%) too low, the 5 splittings on the surface 0.29 eV (31%) too low and the 3 recombinations 0.28 eV (22%) too high. In rev-vdW-DF2, 29 differences between them of over 0.2 eV (0.87 on average) were 58% off, and 86% had the right sign. So rev-vdW-DF2 missed our pass mark (0.2 eV and 25%, with differences under 50% off and 85% right in sign). RPBE met it. Trends between faces are barely tested. No measured case had a halogen, a precursor or a large ligand, or was on Mo or a silicide.", "Against 9 binding energies of H, O and small molecules on Ru, Rh and Ir, derived from measurements, the mean absolute error was 0.33 eV (29% of the mean size) in rev-vdW-DF2, 0.49 (43%) in r²SCAN+rVV10, 0.33 (29%) in optB88-vdW and 0.29 (25%) in RPBE. In rev-vdW-DF2, all of them were too strong. RPBE's error is mostly that of NH₃ and two alkanes, which it binds too weakly or not at all. In rev-vdW-DF2, 7 differences between them of over 0.2 eV (0.61 on average) were 25% off, and 100% had the right sign. So rev-vdW-DF2 missed our pass mark (0.2 eV and 25%, with differences under 50% off and 85% right in sign). Trends between faces are barely tested. No measured case had a halogen, a precursor or a large ligand, or was on Mo or a compound."], "this_network": {"fragments": 66, "steps": {"with a saddle": 91, "with no saddle on their lowest proposed path": 1, "with an estimated top": 4}, "layers": 13}, "how_steps_are_given": "Each functional's list is the reaction energy and the barrier (electronic, in eV), and log10 of the rate constant per second at 200, 300 and 400 °C. All are for the bare face, and count from reactants that lie apart, so crowding changes them. A rate is the constant times each reactant's coverage, and a landing's is for one site at its dose's pressure. The bonds and the prefactor are rev-vdW-DF2's, and the prefactor goes with the electronic barrier at 300 °C. The lists of fastest steps rank only scissions, chosen transfers and desorption, and not additions or most other reverse steps, which may be faster.", "cycle": {"simulation": "rev-vdW-DF2's at 400 °C", "outcome": "no growth of Ir, with solid C favoured", "route": "A closed route for one unit of film, which doesn't run at any useful rate. It's pieced together from the commonest steps in any of that simulation's cycles, with a preference for taking up a co-reactant and for ordinary by-products.", "net": {"reaction": "Ir(C2H4)2Cp(g) + 5/4 CH3OH(g) → Ir(s) + 9/2 C2H4(g) + 5/4 CO(g)", "electronic energy, and free energy at 200, 300 and 400 °C with each gas at 1 bar, in eV": {"rev-vdW-DF2": [1.78, -1.22, -1.78, -2.33], "r²SCAN+rVV10": [2.07, -0.92, -1.48, -2.03], "optB88-vdW": [1.52, -1.47, -2.03, -2.58], "RPBE": [1.02, -1.98, -2.54, -3.09]}, "agreement": "The functionals agree on the sign at 300 °C, where they differ by up to 1.06 eV, or 54% of its mean size.", "by_other_methods": {"about": "Enthalpy at 298 K, partly from measurement. The gases and the solid's free atoms are in each method, in Gaussians, with rev-vdW-DF2's vibrations. The atoms condense by their elements' measured enthalpies of sublimation (CRC Handbook, 2000), and a compound forms from its elements in rev-vdW-DF2. It has no spin–orbit coupling, whose lowering of a heavy atom would put deposition further downhill. No rate or simulation uses it. Against the tabulated enthalpies of 12 reductions of gaseous halides and oxides by H₂, the mean absolute error was 0.46 eV (20% of the mean size) in ωB97M-V, 0.55 (23%) in ωB97M(2) and 0.35 (15%) in CCSD(T). So ωB97M-V missed our pass mark (0.5 eV and 15%). On the 26 reactions by which the slabs' methods were checked, the mean absolute error was 0.72 eV (21% of the mean size) in ωB97M-V, 0.85 (25%) in ωB97M(2) and 0.32 (9.4%) in CCSD(T). On the 3 that burn ligands, the mean absolute error was 1.68 eV (2.7% of the mean size) in ωB97M-V, 1.68 (2.7%) in ωB97M(2) and 0.32 (2.1%) in CCSD(T) (on the 1 that gave a value). No scored case had Rh or Ir.", "enthalpy_at_25_°C_eV": {"CCSD(T)": 1.38, "ωB97M-V": 1.29, "ωB97M(2)": 2.09}}}, "doses": [{"dose": "Ir(C2H4)2Cp", "sum": "Ir(C2H4)2Cp(g) + 5 H* → Ir(s) + 9/2 C2H4(g)", "steps": [{"step": "Ir(C2H4)2Cp(g) → Ir(C2H4)2(Cp)*", "rev-vdW-DF2": [-1.07, 0.0, 3.7, 3.6, 3.6], "r²SCAN+rVV10": [-1.4, 0.0, 3.7, 3.6, 3.6], "optB88-vdW": [-1.12, 0.0, 3.7, 3.6, 3.6], "RPBE": [0.33, 0.33, -5.7, -5.0, -4.4]}, {"step": "Ir(C2H4)2(Cp)* → Ir(cyclo[CCHCHCHCH])(C2H4)2* + H*", "note": "Its lowest proposed path had no saddle. Any further barrier is the height of a pose on that path over the lowest one.", "rev-vdW-DF2": [-2.71, 0.16, 11.9, 12.1, 12.3], "r²SCAN+rVV10": [-3.01, 0.17, 11.8, 12.1, 12.2], "optB88-vdW": [-2.52, 0.18, 11.7, 12.0, 12.1], "RPBE": [-1.62, 0.3, 10.5, 11.0, 11.3], "log10_prefactor": 13.6}, {"step": "Ir(cyclo[CCHCHCHCH])(C2H4)2* → Ir(C2H4)2* + cyclo[CCHCHCHCH]*", "rev-vdW-DF2": [0.58, 0.83, 5.3, 6.8, 7.8], "r²SCAN+rVV10": [0.5, 0.88, 4.7, 6.3, 7.4], "optB88-vdW": [0.6, 0.73, 6.3, 7.6, 8.5], "RPBE": [0.51, 0.69, 6.7, 8.0, 8.9], "bonds_at_the_saddle": "Ir–C 3.17 Å", "log10_prefactor": 14.0}, {"step": "Ir(C2H4)2* → Ir(C2H4)* + C2H4*", "rev-vdW-DF2": [-0.24, 0.26, 10.0, 10.4, 10.7], "r²SCAN+rVV10": [-0.21, 0.28, 9.7, 10.2, 10.5], "optB88-vdW": [-0.24, 0.27, 9.8, 10.3, 10.6], "RPBE": [-0.31, 0.32, 9.4, 9.9, 10.2], "bonds_at_the_saddle": "Ir–C 2.86 Å", "log10_prefactor": 12.7}, {"step": "cyclo[CCHCHCHCH]* → CHCHCHCHC*", "rev-vdW-DF2": [-0.77, 0.88, 4.1, 5.6, 6.8], "r²SCAN+rVV10": [-0.87, 0.86, 4.3, 5.9, 7.0], "optB88-vdW": [-0.73, 0.92, 3.6, 5.3, 6.5], "RPBE": [-0.75, 0.9, 3.9, 5.5, 6.7], "bonds_at_the_saddle": "C–C 2.00 Å", "log10_prefactor": 13.4}, {"step": "CHCHCHCHC* → CCHCHCHC* + H*", "rev-vdW-DF2": [-0.17, 0.52, 9.1, 9.9, 10.5], "r²SCAN+rVV10": [-0.21, 0.49, 9.4, 10.2, 10.7], "optB88-vdW": [-0.2, 0.55, 8.8, 9.7, 10.3], "RPBE": [-0.25, 0.49, 9.4, 10.1, 10.7], "bonds_at_the_saddle": "C–H 1.32 Å", "log10_prefactor": 14.4}, {"step": "CCHCHCHC* → CHCHCHC* + C*", "rev-vdW-DF2": [0.59, 1.66, -4.9, -1.9, 0.2], "r²SCAN+rVV10": [0.45, 1.64, -4.8, -1.8, 0.3], "optB88-vdW": [0.71, 1.67, -5.1, -2.1, 0.1], "RPBE": [0.73, 1.72, -5.6, -2.5, -0.3], "bonds_at_the_saddle": "C–C 2.58 Å", "log10_prefactor": 12.6}, {"step": "CHCHCHC* → CCHCHC* + H*", "rev-vdW-DF2": [-0.28, 0.32, 11.0, 11.4, 11.7], "r²SCAN+rVV10": [-0.36, 0.27, 11.6, 11.9, 12.1], "optB88-vdW": [-0.21, 0.43, 9.9, 10.5, 11.0], "RPBE": [-0.22, 0.39, 10.3, 10.8, 11.2], "bonds_at_the_saddle": "C–H 1.46 Å", "log10_prefactor": 14.3}, {"step": "CCHCHC* → CHCHC* + C*", "rev-vdW-DF2": [0.53, 1.65, -3.9, -0.9, 1.2], "r²SCAN+rVV10": [0.42, 1.69, -4.3, -1.3, 0.9], "optB88-vdW": [0.54, 1.65, -4.0, -0.9, 1.2], "RPBE": [0.57, 1.69, -4.3, -1.2, 0.9], "bonds_at_the_saddle": "C–C 2.13 Å", "log10_prefactor": 13.6}, {"step": "Ir(C2H4)* → Ir* + C2H4*", "rev-vdW-DF2": [0.68, 1.09, 0.6, 2.5, 3.9], "r²SCAN+rVV10": [0.74, 1.11, 0.4, 2.4, 3.8], "optB88-vdW": [0.67, 1.12, 0.3, 2.3, 3.7], "RPBE": [1.04, 1.48, -3.6, -0.9, 1.0], "bonds_at_the_saddle": "Ir–C 2.36 Å", "log10_prefactor": 12.1}, {"step": "CHCHC* → CHC* + CH*", "rev-vdW-DF2": [0.0, 1.27, 0.6, 2.9, 4.5], "r²SCAN+rVV10": [-0.08, 1.32, 0.2, 2.5, 4.1], "optB88-vdW": [0.05, 1.3, 0.4, 2.7, 4.3], "RPBE": [0.01, 1.29, 0.5, 2.8, 4.4], "bonds_at_the_saddle": "C–C 2.00 Å", "log10_prefactor": 14.1}, {"step": "CHC* → CH* + C*", "rev-vdW-DF2": [-0.72, 0.72, 5.1, 6.4, 7.3], "r²SCAN+rVV10": [-0.79, 0.73, 5.1, 6.4, 7.3], "optB88-vdW": [-0.68, 0.74, 5.0, 6.3, 7.2], "RPBE": [-0.65, 0.76, 4.8, 6.1, 7.1], "bonds_at_the_saddle": "C–C 2.29 Å", "log10_prefactor": 12.8}, {"step": "C* + H* → CH*", "times": "3", "rev-vdW-DF2": [-0.47, 0.63, 6.5, 7.6, 8.4], "r²SCAN+rVV10": [-0.37, 0.68, 6.0, 7.2, 8.1], "optB88-vdW": [-0.5, 0.66, 6.2, 7.3, 8.2], "RPBE": [-0.54, 0.62, 6.6, 7.7, 8.5], "bonds_at_the_saddle": "C–H 1.53 Å", "log10_prefactor": 13.2}, {"step": "2 CH* → C2H2*", "times": "5/2", "rev-vdW-DF2": [0.63, 1.26, -0.6, 1.8, 3.5], "r²SCAN+rVV10": [0.71, 1.31, -1.2, 1.3, 3.0], "optB88-vdW": [0.56, 1.23, -0.3, 2.0, 3.6], "RPBE": [0.58, 1.23, -0.3, 2.0, 3.6], "bonds_at_the_saddle": "C–C 2.33 Å", "log10_prefactor": 12.9}, {"step": "C2H2* + H* → CH2CH*", "times": "5/2", "rev-vdW-DF2": [0.35, 0.67, 5.7, 6.9, 7.8], "r²SCAN+rVV10": [0.48, 0.69, 5.4, 6.7, 7.6], "optB88-vdW": [0.29, 0.71, 5.3, 6.6, 7.5], "RPBE": [0.29, 0.67, 5.7, 6.9, 7.8], "bonds_at_the_saddle": "C–H 1.37 Å", "log10_prefactor": 12.8}, {"step": "CH2CH* + H* → C2H4*", "times": "5/2", "rev-vdW-DF2": [0.17, 0.45, 8.0, 8.8, 9.4], "r²SCAN+rVV10": [0.25, 0.45, 8.0, 8.8, 9.4], "optB88-vdW": [0.08, 0.48, 7.6, 8.5, 9.2], "RPBE": [0.06, 0.45, 8.0, 8.8, 9.4], "bonds_at_the_saddle": "C–H 1.48 Å", "log10_prefactor": 12.7}, {"step": "C2H4* → C2H4(g)", "times": "9/2", "rev-vdW-DF2": [1.39, 1.39, 2.7, 5.1, 6.8], "r²SCAN+rVV10": [1.6, 1.6, 0.4, 3.2, 5.2], "optB88-vdW": [1.35, 1.35, 3.1, 5.5, 7.1], "RPBE": [0.61, 0.61, 11.0, 12.0, 12.7], "log10_prefactor": 17.3}, {"step": "Ir* → Ir(s)", "reaction_energy_eV": {"rev-vdW-DF2": -1.83, "r²SCAN+rVV10": -1.93, "optB88-vdW": -1.73, "RPBE": -1.72}}]}, {"dose": "CH3OH", "sum": "5/4 CH3OH(g) → 5/4 CO(g) + 5 H*", "steps": [{"step": "CH3OH(g) → CH3OH*", "times": "5/4", "rev-vdW-DF2": [-0.71, 0.0, 5.2, 5.1, 5.1], "r²SCAN+rVV10": [-0.9, 0.0, 5.2, 5.1, 5.1], "optB88-vdW": [-0.73, 0.0, 5.2, 5.1, 5.1], "RPBE": [-0.04, 0.0, 1.5, 1.7, 1.8]}, {"step": "CH3OH* → CH2OH* + H*", "times": "5/4", "rev-vdW-DF2": [-0.22, 0.72, 6.8, 7.9, 8.7], "r²SCAN+rVV10": [-0.32, 0.75, 6.5, 7.7, 8.5], "optB88-vdW": [-0.16, 0.81, 5.9, 7.1, 8.1], "RPBE": [-0.01, 0.75, 6.5, 7.7, 8.5], "bonds_at_the_saddle": "C–H 1.53 Å", "log10_prefactor": 14.3}, {"step": "CH2OH* → CHOH* + H*", "times": "5/4", "rev-vdW-DF2": [-0.31, 0.43, 9.5, 10.1, 10.5], "r²SCAN+rVV10": [-0.33, 0.36, 10.2, 10.7, 11.0], "optB88-vdW": [-0.29, 0.54, 8.3, 9.1, 9.6], "RPBE": [-0.43, 0.51, 8.6, 9.3, 9.9], "bonds_at_the_saddle": "C–H 1.40 Å", "log10_prefactor": 13.8}, {"step": "CHOH* → HCO* + H*", "times": "5/4", "rev-vdW-DF2": [-0.3, 0.39, 10.2, 10.6, 11.0], "r²SCAN+rVV10": [-0.4, 0.44, 9.7, 10.2, 10.6], "optB88-vdW": [-0.29, 0.4, 10.1, 10.6, 10.9], "RPBE": [-0.14, 0.45, 9.6, 10.1, 10.5], "bonds_at_the_saddle": "O–H 1.40 Å", "log10_prefactor": 14.1}, {"step": "HCO* → CO* + H*", "times": "5/4", "rev-vdW-DF2": [-1.07, 0.51, 8.8, 9.6, 10.2], "r²SCAN+rVV10": [-1.16, 0.61, 7.7, 8.8, 9.5], "optB88-vdW": [-1.07, 0.5, 8.9, 9.7, 10.3], "RPBE": [-1.24, 0.36, 10.4, 10.9, 11.3], "bonds_at_the_saddle": "C–H 1.18 Å", "log10_prefactor": 14.1}, {"step": "CO* → CO(g)", "times": "5/4", "rev-vdW-DF2": [2.18, 2.18, -6.5, -2.7, 0.0], "r²SCAN+rVV10": [2.43, 2.43, -9.2, -4.8, -1.8], "optB88-vdW": [2.13, 2.13, -6.0, -2.3, 0.4], "RPBE": [1.8, 1.8, -2.5, 0.7, 2.9], "log10_prefactor": 16.5}]}]}, "competing_reactions": {"fastest_steps_of_each_reactant_and_ligand": {"Ir(C2H4)2(Cp)*": [{"step": "Ir(C2H4)2(Cp)* → Ir(cyclo[CCHCHCHCH])(C2H4)2* + H*", "values": "as above"}, {"step": "Ir(C2H4)2(Cp)* → Ir(C2H4)2Cp(g)", "rev-vdW-DF2": [1.07, 1.07, 7.5, 9.4, 10.7], "r²SCAN+rVV10": [1.4, 1.4, 4.0, 6.5, 8.2], "optB88-vdW": [1.12, 1.12, 6.9, 8.9, 10.3], "RPBE": [-0.33, 0.0, 13.0, 13.1, 13.1], "log10_prefactor": 18.8}, {"step": "Ir(C2H4)2(Cp)* → Ir(C2H4)2* + (Cp)*", "note": "Its top isn't a converged saddle, but is held where a learned potential's was.", "rev-vdW-DF2": [-2.73, 0.56, 8.2, 9.2, 9.9], "r²SCAN+rVV10": [-3.06, 0.61, 7.7, 8.8, 9.5], "optB88-vdW": [-2.58, 0.62, 7.6, 8.7, 9.5], "RPBE": [-1.78, 0.76, 6.1, 7.5, 8.4], "log10_prefactor": 14.1}], "CH3OH*": [{"step": "CH3OH* → CH3OH(g)", "rev-vdW-DF2": [0.71, 0.71, 9.6, 10.7, 11.4], "r²SCAN+rVV10": [0.9, 0.9, 7.5, 9.0, 10.0], "optB88-vdW": [0.73, 0.73, 9.4, 10.5, 11.3], "RPBE": [0.04, 0.04, 13.0, 13.1, 13.1], "log10_prefactor": 16.9}, {"step": "CH3OH* → CH2OH* + H*", "values": "as above"}, {"step": "CH3OH* → CH3O* + H*", "rev-vdW-DF2": [0.16, 0.7, 6.9, 7.8, 8.5], "r²SCAN+rVV10": [0.09, 0.77, 6.2, 7.2, 8.0], "optB88-vdW": [0.17, 0.73, 6.6, 7.6, 8.3], "RPBE": [0.36, 0.81, 5.7, 6.9, 7.7], "bonds_at_the_saddle": "O–H 1.46 Å", "log10_prefactor": 14.0}], "C2H4*": [{"step": "C2H4* → CH2CH* + H*", "rev-vdW-DF2": [-0.17, 0.28, 10.9, 11.2, 11.4], "r²SCAN+rVV10": [-0.25, 0.2, 11.7, 11.8, 12.0], "optB88-vdW": [-0.08, 0.4, 9.6, 10.1, 10.5], "RPBE": [-0.06, 0.39, 9.7, 10.2, 10.6], "bonds_at_the_saddle": "C–H 1.48 Å", "log10_prefactor": 13.6}, {"step": "C2H4* → C2H4(g)", "values": "as above"}, {"step": "C2H4* → 2 CH2*", "rev-vdW-DF2": [0.34, 1.45, -1.7, 0.9, 2.8], "r²SCAN+rVV10": [0.27, 1.45, -1.7, 0.9, 2.8], "optB88-vdW": [0.41, 1.52, -2.4, 0.4, 2.3], "RPBE": [0.42, 1.54, -2.6, 0.2, 2.1], "bonds_at_the_saddle": "C–C 2.07 Å", "log10_prefactor": 13.7}], "(Cp)*": [{"step": "(Cp)* → cyclo[CCHCHCHCH]* + H*", "rev-vdW-DF2": [0.6, 1.15, 2.8, 4.7, 6.0], "r²SCAN+rVV10": [0.56, 1.15, 2.8, 4.7, 6.0], "optB88-vdW": [0.66, 1.21, 2.1, 4.1, 5.6], "RPBE": [0.68, 1.21, 2.2, 4.2, 5.6], "bonds_at_the_saddle": "C–H 1.57 Å", "log10_prefactor": 14.8}, {"step": "(Cp)* → CHCHCHCHCH*", "rev-vdW-DF2": [0.11, 1.13, 1.6, 3.7, 5.1], "r²SCAN+rVV10": [0.09, 1.17, 1.3, 3.4, 4.8], "optB88-vdW": [0.15, 1.19, 1.0, 3.2, 4.7], "RPBE": [0.19, 1.21, 0.9, 3.0, 4.5], "bonds_at_the_saddle": "C–C 2.02 Å", "log10_prefactor": 13.6}]}, "the_precursor_alone": {"about": "One dose and purge of the precursor on the clean face at 400 °C, in rev-vdW-DF2's simulation.", "gases_given_off_less_taken_up_per_nm2": {"H2(g)": 7.0, "Ir(C2H4)2Cp(g)": -1.9, "C2H4(g)": 0.46}, "left_on_each_nm2": {"CCHCHC*": 2.9, "CCHCHCHC*": 0.77, "C*": 0.15}, "one_of_its_routes": "Ir(C2H4)2Cp(g) → Ir(s) + CCHCHCHC* + 2 C2H4(g) + H2(g)", "steps": [{"step": "Ir(C2H4)2Cp(g) → Ir(C2H4)2(Cp)*", "values": "as above"}, {"step": "Ir(C2H4)2(Cp)* → Ir(cyclo[CCHCHCHCH])(C2H4)2* + H*", "values": "as above"}, {"step": "Ir(cyclo[CCHCHCHCH])(C2H4)2* → Ir(C2H4)2* + cyclo[CCHCHCHCH]*", "values": "as above"}, {"step": "Ir(C2H4)2* → Ir(C2H4)* + C2H4*", "values": "as above"}, {"step": "cyclo[CCHCHCHCH]* → CHCHCHCHC*", "values": "as above"}, {"step": "CHCHCHCHC* → CCHCHCHC* + H*", "values": "as above"}, {"step": "Ir(C2H4)* → Ir* + C2H4*", "values": "as above"}, {"step": "C2H4* → C2H4(g)", "times": "2", "values": "as above"}, {"step": "2 H* → H2*", "rev-vdW-DF2": [0.96, 1.01, 4.0, 6.0, 7.3], "r²SCAN+rVV10": [1.18, 1.19, 2.2, 4.4, 6.0], "optB88-vdW": [0.88, 0.95, 4.7, 6.5, 7.8], "RPBE": [0.77, 0.93, 4.9, 6.7, 7.9], "bonds_at_the_saddle": "H–H 0.76 Å", "log10_prefactor": 14.9}, {"step": "H2* → H2(g)", "rev-vdW-DF2": [0.05, 0.05, 11.1, 11.0, 11.0], "r²SCAN+rVV10": [0.06, 0.06, 11.0, 10.9, 10.9], "optB88-vdW": [0.06, 0.06, 11.0, 10.9, 10.9], "RPBE": [-0.02, 0.0, 11.8, 11.6, 11.5], "log10_prefactor": 11.4}, {"step": "Ir* → Ir(s)", "values": "as above"}]}, "by_thermodynamics": {"about": "Each reactant's most favourable overall reaction by itself or with the film, whatever its rate, among the calculated solids and this network's gases, by rev-vdW-DF2's free energy at 300 °C.", "Ir(C2H4)2Cp": {"reaction": "Ir(C2H4)2Cp(g) → Ir(s) + 23/4 C(s) + 13/4 CH4(g)", "electronic energy, and free energy at 200, 300 and 400 °C with each gas at 1 bar, in eV": {"rev-vdW-DF2": [-5.13, -6.44, -6.68, -6.92], "r²SCAN+rVV10": [-5.27, -6.58, -6.82, -7.06], "optB88-vdW": [-5.21, -6.52, -6.77, -7.0], "RPBE": [-4.32, -5.63, -5.88, -6.11]}, "agreement": "The functionals agree on the sign at 300 °C, where they differ by up to 0.94 eV, or 14% of its mean size."}, "CH3OH": {"reaction": "CH3OH(g) → 1/4 CO2(g) + 3/4 CH4(g) + 1/2 H2O(g)", "electronic energy, and free energy at 200, 300 and 400 °C with each gas at 1 bar, in eV": {"rev-vdW-DF2": [-0.68, -0.99, -1.04, -1.09], "r²SCAN+rVV10": [-0.7, -1.01, -1.06, -1.11], "optB88-vdW": [-0.68, -0.99, -1.04, -1.1], "RPBE": [-0.78, -1.09, -1.15, -1.2]}, "agreement": "The functionals agree on the sign at 300 °C, where they differ by up to 0.11 eV, or 10% of its mean size."}}, "decomposition_in_the_gas": {"method": "Single points in Gaussian bases in our DFT code, on PBE0-D3(BJ) structures, for the single steps that a search with the learned potential OrbMol-v2 found likeliest. Saddles have transition-state theory's rates, and bonds that break without one a ceiling, from rejoining at every collision. The rates are for 10 Pa of the vapour in 100 Pa of N2, and are forward ones alone, so less is lost where the products rejoin. Surfaces, chains and routes of several steps aren't counted, and can be far faster. Against 5 measured rates of silanes' and aluminium alkyls' eliminations at high pressure, the rates were off by a mean factor of 18.1 in ωB97M-V, 19.8 in PBE0-D3(BJ) and 86.0 in r²SCAN-D4. As free-energy barriers, in ωB97M-V, 8 differences between them of over 0.2 eV (0.68 on average) were 29% off, and 100% had the right sign. So ωB97M-V missed our pass mark (tenfold, with differences under 50% off and 85% right in sign). No transition metal's rate was checked, nor the slowing at low pressure. These rates aren't in the simulation.", "Ir(C2H4)2Cp": {"fastest_at_400_°C": "Ir(C2H4)2Cp → Ir(C2H4)Cp + C2H4", "log10 of a ceiling on the calculated channels' forward rate per second at 200, 300 and 400 °C": {"ωB97M-V": [-3.6, 0.2, 2.9], "PBE0-D3(BJ)": [-4.6, -0.6, 2.2], "r²SCAN-D4": [-4.5, -0.5, 2.4], "ωB97M(2)": [-5.3, -1.1, 1.8], "CCSD(T)": [-4.0, -0.1, 2.7]}}, "CH3OH": {"fastest_at_400_°C": "CH3OH → CH3 + OH", "log10 of a ceiling on the calculated channels' forward rate per second at 200, 300 and 400 °C": {"ωB97M-V": [-27.2, -20.1, -15.0], "PBE0-D3(BJ)": [-26.3, -19.3, -14.4], "r²SCAN-D4": [-24.5, -17.9, -13.2], "ωB97M(2)": [-27.5, -20.3, -15.2], "CCSD(T)": [-26.8, -19.7, -14.8]}}}}, "simulated_growth": {"about": "Simulated every 25 °C. Growth is the metal's atoms a nm² in the last cycle, and counts from 0.15. It's unlimited, as in chemical vapour deposition, if it's over 30 or if a dose of the precursor by itself still deposits over a quarter as much after 200 to 1,900 s of it, on the shared steps, which lack any traps or routes that this cycle's add. That deposit may then still be changing, by tenfold or more. What one reactant deposits otherwise is named at about that share, and etching is a net loss of the metal. Such rates assume an endless supply of gas. Self-limited growth needn't be saturated, since the cycle may clear the residues that stop a reactant by itself. A window is where growth is self-limited, the metal's share of the deposit is within 9 at.% of the film's, the precursor doesn't go on depositing with its residues, and no foreign solid is named. One is named only if it's favoured at the end of every dose (in unlimited growth, of the precursor's), among the elements and the incomplete set of compounds, nearly all binary, that were calculated. The face also has to hold over one atom a nm² of each of its foreign elements, even if only in whole ligands, so a solid may be favoured within a window too. Of several, the one that gains most for each of its atoms is named, though another may be more stable. All four functionals put every checked deposition from a halide, a carbonyl or RuO4 too far uphill, by about half of its enthalpy's mean size, so a lack of growth, or etching, may be false even where they agree.", "doubt": "The precursor's carbon has no sink in the model's main runs, so any that stays shuts the face, and limits the growth by assumption. A lack of deposition by the precursor alone, or a window's upper end, is therefore no sign that it's stable. In the other limit, if its carbon can also become graphite with no barrier, which may be too easy, the precursor alone first goes on depositing at 400 °C in rev-vdW-DF2. Only bare C atoms and chains become graphite, so any other fragments can jam the face, and delay that by over 100 K.", "rev-vdW-DF2": {"outcomes": {"50 to 650 °C": "no growth of Ir, with solid C favoured"}, "°C": [100, 150, 200, 250, 300, 350, 400], "Ir in a cycle": [0, 0, 0, 0, 0, 0, 0], "Ir from the precursor alone, with no sink for its carbon": [0, 0.0092, 0.013, 0, 0, 0, 0], "Ir from the precursor alone, if its residues can form solids, and its carbon graphite, with no barrier": [0, 0.0069, 0.0083, 0, 0, 0, 3.0], "C left in broken ligands by its first dose": [9.1, 8.0, 11, 13, 15, 16, 16], "at_400_°C_where_the_cycles_give_no_growth": {"left_on_each_nm2": {"CCHCHC*": 4.3, "O*": 0.75}}}, "r²SCAN+rVV10": {"outcomes": {"50 to 650 °C": "no growth of Ir, with solid C favoured"}, "°C": [100, 150, 200, 250, 300, 350, 400], "Ir in a cycle": [0, 0.01, 0, 0, 0, 0, 0], "Ir from the precursor alone, with no sink for its carbon": [0, 0, 0.0091, 0, 0, 0, 0], "Ir from the precursor alone, if its residues can form solids, and its carbon graphite, with no barrier": [0, 0.0053, 0.0053, 0, 0, 0, 0.017], "C left in broken ligands by its first dose": [9.2, 9.1, 9.8, 14, 16, 16, 16], "at_400_°C_where_the_cycles_give_no_growth": {"left_on_each_nm2": {"CCHCHC*": 4.0, "CCHCHCHC*": 0.32, "O*": 0.22}}}, "optB88-vdW": {"outcomes": {"50 to 600 °C": "no growth of Ir, with solid C favoured", "625 to 650 °C": "self-limited growth, with solid C favoured"}, "°C": [100, 150, 200, 250, 300, 350, 400], "Ir in a cycle": [0, 0.0078, 0, 0, 0, 0, 0], "Ir from the precursor alone, with no sink for its carbon": [0, 0.0074, 0.0082, 0, 0, 0, 0], "Ir from the precursor alone, if its residues can form solids, and its carbon graphite, with no barrier": [0, 0.014, 0.0059, 0, 0, 0, 2.9], "still_changing_in_the_last_cycle": "225 °C", "C left in broken ligands by its first dose": [8.9, 5.6, 7.0, 14, 15, 15, 16], "at_400_°C_where_the_cycles_give_no_growth": {"left_on_each_nm2": {"CCHCHC*": 4.4, "O*": 1.4}}}, "RPBE": {"outcomes": {"50 to 650 °C": "no growth of Ir"}, "°C": [100, 150, 200, 250, 300, 350, 400], "Ir in a cycle": [0, 0, 0, 0, 0, 0, 0], "Ir from the precursor alone, with no sink for its carbon": [0, 0, 0, 0, 0, 0, 0], "Ir from the precursor alone, if its residues can form solids, and its carbon graphite, with no barrier": [0, 0, 0, 0, 0, 0, 0], "C left in broken ligands by its first dose": [0, 0, 0, 0, 0, 0, 0], "at_400_°C_where_the_cycles_give_no_growth": {"left_on_each_nm2": {"C*": 0.7, "O*": 0.12}, "most_limiting_step": "None was found within a few cycles, but making OH* + C* → COH* ten times faster both ways helps later. Over the last 20 of 200 more cycles the mean growth is 1.1e-05 with that haste, and 6.5e-06 without. No other step was followed so long."}}, "rev-vdW-DF2, if every adsorbate crowds every other": {"50 to 625 °C": "no growth of Ir, with solid C favoured", "650 °C": "self-limited growth, with solid C favoured"}}, "one_simulated_cycle": {"about": "Cycle 100 of rev-vdW-DF2's simulation at 400 °C, on each nm². Only the largest amounts are given.", "doses": [{"dose": "Ir(C2H4)2Cp", "gases_given_off_less_taken_up": {}, "left_after_its_purge": {"CCHCHC*": 4.3, "O*": 0.75}}, {"dose": "CH3OH", "gases_given_off_less_taken_up": {"H2(g)": 0.028, "CH3OH(g)": -0.019, "CO(g)": 0.0085, "HCHO(g)": 0.008}, "left_after_its_purge": {"CCHCHC*": 4.3, "O*": 0.75}}]}, "simulated_window_up_to_400_°C": {"rev-vdW-DF2": "none", "r²SCAN+rVV10": "none", "optB88-vdW": "none", "RPBE": "none", "agreement": "No functional has one.", "rev-vdW-DF2, if every adsorbate crowds every other": "none"}}